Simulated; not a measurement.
{"formula": "TiFe3Rh4", "space_group": "P4/mmm", "property": "magnetic moments under pressure", "method": {"name": "r²SCAN, from cells of slightly less and more volume with the shape and atoms relaxed, at 0 K", "program": "dft", "known_error": "In our tests of r²SCAN on three strongly magnetic metals, the net moment's fall with pressure was within 12% of the measured one in two of them, but three times too small in YFe₂, and in 29 crystals whose d ln m/d ln V was 1 or more, another meta-GGA found no magnetic order in half, and typically differed by a factor of two in the rest."}, "notes": ["The remaining notes are on the crystal's structure and ground state.", "r²SCAN puts the magnetic metals Cr, Fe and Co too low in energy beside many of their compounds, so one that has been made can seem unstable, most of all where that element is among its competing phases.", "r²SCAN can give a metal moments that are too large, or that the real one lacks, and can choose the wrong order."], "caution": "Some of these results are doubtful; see the notes after them.", "values": {"log_moment_slope_with_log_volume": 0.32, "hydrostatic_bulk_modulus_GPa": 206}, "structure": {"cell": {"a": 4.203, "c": 6.19}, "sites": [["Ti", "1a", 0, 0, 0], ["Fe", "1b", 0, 0, 0.5], ["Fe", "1c", 0.5, 0.5, 0], ["Fe", "1d", 0.5, 0.5, 0.5], ["Rh", "4i", 0, 0.5, 0.252]], "relaxed_in": "r²SCAN", "starting_structure": "a calculated one from the Alexandria database"}, "ground_state": {"method": "r²SCAN", "program": "dft", "energy_above_hull_meV_per_atom": 48, "magnetic_order": "ferromagnetic"}, "notes_on_the_results": {"notes": ["With 2% less and more volume (steps of 0.02 in ln V), and the shape and atoms relaxed, in the same magnetic order, the pressure changes by +4.28 and −3.96 GPa, which is a bulk modulus of 206 GPa. Each 1% of volume changes a by 0.14% and c by 0.71%.", "The integral of the spin density's size, which is 1.80 μB per atom, changes by −0.75% when squeezed and by +0.54% when stretched, so d ln m/d ln V is 0.32. The net moment changes by −0.056 and +0.028 μB per formula unit.", "Its elastic constants didn't settle whether the structure is mechanically stable, and these results are for it with its symmetry kept.", "The remaining notes are on the crystal's structure and ground state.", "The ground state leaves out spin–orbit coupling, which is strong on Rh, and can change or remove the moments, and with them the order and any gap."]}, "run_times": {"this_property": ["r²SCAN relaxation in a fixed cell, 7 runs (8 atoms, 810 k-points, spin-polarised): from 13 s (1 step) to 22 s (3 steps) on 16 vCPUs (Intel Xeon), summing to 2.2 min."]}}